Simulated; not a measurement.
{"formula": "NiIr2Pt", "space_group": "P4mm", "property": "band gap", "method": {"name": "HSE06, without phonons or spin–orbit coupling", "program": "dft", "known_error": "In our tests HSE06 closed several narrow gaps, of up to 0.3 eV, and an optical one of 0.75 eV. A zero can also be false where the real crystal has a lower symmetry."}, "caution": "The crystal's structure or ground state is in some doubt; see the notes after the results.", "structure": {"cell": {"a": 2.714, "c": 7.393}, "sites": [["Ni", "1a", 0, 0, 0], ["Ir", "1a", 0, 0, 0.4843], ["Ir", "1b", 0.5, 0.5, 0.2335], ["Pt", "1b", 0.5, 0.5, 0.7568]], "relaxed_in": "r²SCAN", "starting_structure": "a calculated one from the Alexandria database"}, "values": {"band_gap_eV": 0.0}, "ground_state": {"method": "r²SCAN", "program": "dft", "energy_above_hull_meV_per_atom": 64, "band_gap_eV": 0.0, "band_gap_with_spin_orbit_eV": 0.0, "magnetic_order": "antiferromagnetic", "kind_of_order_is_decided_in_this_method": false}, "notes_on_the_results": {"notes": ["The remaining notes are on the crystal's structure and ground state.", "The magnetic order is undecided, since the lowest states are too close to rank with confidence. DFT often gives a metal weak moments that the real one lacks, so this one's may not be real."]}, "run_times": {"this_property": ["HSE06 single point with band energies (8 atoms, 128 k-points, bands at 7 k-points, spin-polarised): 65 s on 16 vCPUs (AMD EPYC).", "HSE06 single point (8 atoms, 128 k-points, spin-polarised): 46 s on 16 vCPUs (AMD EPYC).", "Together these used 30 vCPU-minutes."]}}